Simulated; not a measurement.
{"formula": "Rb2Li2SiO4", "space_group": "P-1", "property": "band gap under pressure", "method": {"name": "r²SCAN, from cells of slightly less and more volume with the shape and atoms relaxed, at 0 K", "program": "dft", "known_error": "In our tests of r²SCAN on nine mostly stiff crystals without moments, the gap's dE/d ln V was on average 1.0 eV from the measured one and its dE/dP 7 meV per GPa, though a soft crystal's error per GPa can be many times that."}, "notes": ["The remaining notes are on the crystal's structure and ground state.", "The gap in r²SCAN is typically 20 to 30% too narrow, by our tests."], "values": {"gap_slope_with_pressure_meV_per_GPa": 132, "gap_slope_with_log_volume_eV": -6.64, "least_direct_gap_slope_with_log_volume_eV": -6.62, "hydrostatic_bulk_modulus_GPa": 50.1}, "structure": {"cell": {"a": 5.458, "b": 5.634, "c": 8.672, "alpha": 83.65, "beta": 74.92, "gamma": 85.94}, "sites": [["Rb", "2i", 0.025, 0.1521, 0.2651], ["Rb", "2i", 0.2911, 0.7256, 0.0205], ["Li", "2i", 0.1971, 0.593, 0.4197], ["Li", "2i", 0.4287, 0.1857, 0.4387], ["Si", "2i", 0.3535, 0.3137, 0.72], ["O", "2i", 0.1398, 0.3581, 0.6128], ["O", "2i", 0.2298, 0.2057, 0.9023], ["O", "2i", 0.4196, 0.8663, 0.3807], ["O", "2i", 0.4994, 0.5598, 0.7191]], "relaxed_in": "r²SCAN", "starting_structure": "a calculated one from the Materials Project"}, "ground_state": {"method": "r²SCAN", "program": "dft", "energy_above_hull_meV_per_atom": 0, "band_gap_eV": 4.78, "magnetic_order": "none"}, "notes_on_the_results": {"notes": ["With 2% less and more volume (steps of 0.02 in ln V), and the shape and atoms relaxed, the pressure changes by +1.07 and −0.94 GPa, which is a bulk modulus of 50.1 GPa. Each 1% of volume changes a by 0.21%, b by 0.24% and c by 0.49%, and the angles too.", "The r²SCAN gap changes by +133 meV when squeezed and by −132 meV when stretched, so dE/d ln V is −6.64 eV and dE/dP is 132.5 meV per GPa.", "The least direct gap changes by +133 meV when squeezed and by −132 meV when stretched, so its dE/d ln V is −6.62 eV and its dE/dP is 132.1 meV per GPa."]}, "run_times": {"this_property": ["r²SCAN relaxation in a fixed cell, 11 runs (18 atoms, 168 k-points): from 14 s (2 steps) to 81 s (5 steps) on 16 vCPUs, summing to 6.6 min.", "r²SCAN single point with band energies, 3 runs (18 atoms, 36 k-points, bands at 87 k-points): 12 to 17 s each on 16 vCPUs (AMD EPYC), summing to 42 s.", "Together these used 1.9 vCPU-hours."]}}